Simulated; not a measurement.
{"material": "amorphous La₅₄Hf₄₆ oxide", "family": "amorphous high-κ oxides", "design": {"base": "Hf", "second": "La", "second_percent": 54, "third": null, "third_percent": 0, "fourth": null, "fourth_percent": 0, "nitrogen": 0}, "nominal_atomic_percent": {"Hf": 16.85, "La": 19.78, "O": 63.37}, "method": "One cell of this glass, which learned potentials quenched from the melt and DFT then relaxed. One cell's values scatter about the glass's. Springs kept the hot anions from pairing. So fast a quench leaves more disorder than a real glass has, and the composition may really crystallise or unmix. VASP then calculated the cells in r²SCAN+rVV10 at one k-point, without spin. A cell counts as relaxed if no force is over 0.15 eV/Å. A learned potential proposes how the ions follow a strain or a field, and directions in which it slides are pinned. That can leave one cell's modulus a fifth too high. The moduli are Voigt's averages, an upper bound. Neighbours are counted within 1.32 times the cation's usual distance to its three nearest anions, and their means are over the cations. The mean bond length averages each kind of bond's median. The formation energy is from the elements' crystals and molecules, whose runs had their own cutoff and k-meshes, with no correction. The electrons' responses are plain r²SCAN's. The spectrum is of independent electrons on a finer mesh, with the empty bands raised by HSE06's shift. Tauc's line is fitted where α is 30,000 to 200,000 per cm, and no gap is given where it ends well below the cells' lowest transitions. The index is at 633 nm, from ε∞ in a finite field, with that spectrum's dispersion.", "check_against_measurements": {"summary": "Against measurements on dense films and bulk glasses of oxides and oxynitrides, this method's mean error, and its root-mean-square error in a change, were: density 1% low and 5% (45 cases); Young's modulus 18% low and 21% (29 cases); index 1% high and 3% (34 cases); dielectric constant κ 3% low and 37% (76 cases); Tauc gap 13% low and 23% (31 cases, and 1 with no value). Over amorphous materials of all sorts, they were 1% high and 2% for 50 bond lengths, and 1% high and 13% for 53 coordination numbers. No formation energy or thermal conductivity was compared.", "properties": {"density": {"bar": "met", "least_change_taken_as_resolved": "12%"}, "Young's modulus": {"bar": "missed, with an error in a change of 21% (23% among films), against a bar of 11% and 64% for predicting no change", "least_change_taken_as_resolved": "26%"}, "refractive index": {"bar": "missed, with an error in a change of 4.1% among films, against a bar of 3.5% and 19% for predicting no change", "least_change_taken_as_resolved": "7%"}, "dielectric constant κ": {"bar": "missed, with an error in a change of 37% (45% among films), against a bar of 15% and 90% for predicting no change", "least_change_taken_as_resolved": "57%"}, "Tauc gap": {"bar": "missed, with an error in a change of 23%, against a bar of 9% and 39% for predicting no change", "least_change_taken_as_resolved": "26%"}, "mean bond length": {"bar": "missed, with an error in a change of 2.7% among films, against a bar of 2% and 22% for predicting no change", "least_change_taken_as_resolved": "4%"}, "mean coordination number": {"bar": "missed, with an error in a change of 13% (15% among films), against a bar of 10% and 69% for predicting no change", "least_change_taken_as_resolved": "17%"}}}, "known_limit": "In the comparison with measurements, five of nine films with much La or Zr had a calculated κ of 1.6 to 1.8 times the measured one, though two of LaLuO₃ had a third too little. So a rise in κ that comes from adding either may not be real.", "atoms_in_the_cell": {"Hf": 17, "La": 20, "O": 64}, "density_g_per_cm3": 7.285, "youngs_modulus_gpa": 98.859, "mean_coordination": 6.459, "mean_bond_length_angstrom": 2.313, "formation_energy_ev_per_atom": -3.746, "static_dielectric_constant": 19.39, "refractive_index": 2.024, "tauc_gap_ev": 5.314, "bulk_modulus_gpa": 96.141, "shear_modulus_gpa": 37.203, "electronic_dielectric_constant": 3.978, "hse06_gap_between_levels_at_gamma_ev": 5.011, "failures": [], "structure_from_the_learned_potential": {"cubic_cell_side_angstrom": 11.646, "positions_angstrom": {"Hf": [[10.649, 8.246, 10.191], [5.484, 9.884, 1.07], [10.979, 0.295, 10.171], [11.047, 5.4, 2.376], [2.582, 10.415, 2.687], [1.314, 6.288, 7.746], [11.413, 2.293, 1.704], [11.28, 10.136, 1.359], [4.077, 10.648, 5.823], [4.809, 8.029, 3.745], [8.507, 2.148, 9.215], [4.482, 1.372, 8.026], [4.311, 7.958, 9.11], [11.234, 4.594, 5.572], [9.565, 11.146, 7.392], [6.811, 8.337, 6.43], [5.526, 6.624, 0.386]], "La": [[3.057, 1.022, 11.373], [4.329, 4.915, 5.565], [8.141, 10.327, 4.096], [8.257, 0.555, 0.976], [10.773, 4.735, 9.926], [1.483, 7.442, 4.313], [9.914, 1.64, 4.59], [3.608, 4.447, 9.713], [1.021, 2.08, 8.066], [6.605, 10.678, 9.251], [1.698, 10.101, 8.236], [2.059, 7.881, 0.355], [7.435, 6.064, 9.122], [1.883, 2.021, 4.27], [7.636, 4.014, 1.215], [10.152, 7.88, 6.464], [3.247, 4.451, 1.86], [5.46, 1.245, 3.303], [7.072, 2.497, 6.277], [7.999, 5.775, 4.486]], "O": [[1.315, 0.25, 9.964], [11.413, 11.628, 8.048], [2.792, 0.326, 7.033], [1.183, 6.305, 2.161], [5.516, 5.17, 1.761], [3.576, 6.479, 3.798], [8.316, 8.21, 4.915], [5.726, 9.576, 5.033], [0.931, 8.048, 6.743], [10.033, 10.892, 5.502], [6.539, 2.027, 1.644], [3.634, 8.859, 1.994], [3.765, 3.228, 11.591], [5.301, 0.56, 6.263], [4.804, 3.332, 7.351], [0.81, 9.375, 2.967], [3.93, 9.416, 7.428], [1.263, 4.472, 8.87], [2.634, 8.792, 9.852], [5.067, 8.562, 11.094], [6.205, 8.292, 8.392], [9.462, 2.316, 2.33], [9.049, 1.435, 7.133], [6.579, 10.86, 2.469], [11.362, 8.216, 0.54], [6.612, 1.566, 8.597], [8.951, 0.079, 9.452], [5.791, 6.955, 5.213], [7.843, 10.02, 7.063], [8.052, 6.801, 6.966], [3.473, 6.119, 0.136], [10.958, 0.762, 0.501], [1.825, 2.388, 1.79], [8.646, 4.083, 8.768], [7.576, 1.075, 4.47], [4.538, 0.014, 9.522], [1.627, 5.352, 5.907], [5.202, 6.226, 9.867], [10.709, 2.282, 9.555], [9.332, 3.954, 5.37], [1.561, 10.761, 0.967], [6.802, 10.706, 11.462], [10.323, 9.196, 8.402], [0.489, 7.048, 9.611], [0.261, 2.696, 5.947], [11.631, 3.851, 3.486], [10.518, 10.167, 11.012], [11.142, 4.19, 0.726], [3.774, 3.261, 3.949], [5.998, 8.034, 2.036], [3.308, 6.495, 8.06], [10.958, 5.705, 7.27], [3.275, 0.078, 4.136], [8.313, 2.441, 11.14], [9.585, 10.588, 2.266], [7.235, 5.854, 11.457], [10.907, 6.317, 4.428], [3.206, 9.181, 4.505], [3.042, 2.247, 9.129], [4.143, 11.382, 1.496], [9.436, 6.755, 10.099], [9.052, 5.544, 2.426], [6.412, 4.161, 4.89], [0.093, 1.007, 3.287]]}}, "structure_relaxed_by_dft": {"cubic_cell_side_angstrom": 11.593, "positions_angstrom": {"Hf": [[10.565, 8.107, 10.17], [5.483, 9.885, 1.08], [10.979, 0.31, 10.153], [10.989, 5.434, 2.319], [2.579, 10.402, 2.637], [1.301, 6.253, 7.704], [11.343, 2.29, 1.699], [11.21, 10.043, 1.357], [4.044, 10.624, 5.791], [4.768, 8.005, 3.707], [8.467, 2.066, 9.196], [4.527, 1.366, 7.984], [4.298, 7.911, 9.051], [11.18, 4.575, 5.505], [9.514, 11.0, 7.412], [6.748, 8.287, 6.388], [5.499, 6.663, 0.376]], "La": [[3.092, 1.088, 11.348], [4.292, 4.917, 5.557], [8.074, 10.282, 4.097], [8.188, 0.622, 1.028], [10.734, 4.647, 9.869], [1.467, 7.44, 4.306], [9.886, 1.589, 4.613], [3.604, 4.443, 9.651], [1.053, 2.045, 8.015], [6.542, 10.551, 9.249], [1.727, 10.071, 8.28], [1.951, 7.851, 0.368], [7.377, 5.954, 9.027], [1.867, 2.018, 4.229], [7.579, 4.054, 1.207], [10.078, 7.843, 6.413], [3.221, 4.499, 1.869], [5.472, 1.359, 3.415], [7.151, 2.624, 6.353], [7.922, 5.754, 4.428]], "O": [[1.352, 0.437, 9.919], [11.383, 11.489, 8.058], [2.772, 0.33, 6.981], [1.213, 6.28, 2.143], [5.498, 5.259, 1.809], [3.525, 6.461, 3.783], [8.235, 8.152, 4.864], [5.685, 9.52, 4.988], [0.928, 8.036, 6.766], [10.02, 10.67, 5.541], [6.466, 2.097, 1.662], [3.617, 8.822, 1.956], [3.793, 3.28, 11.556], [5.287, 0.572, 6.197], [4.894, 3.36, 7.363], [0.815, 9.293, 2.887], [3.956, 9.359, 7.405], [1.268, 4.442, 8.835], [2.642, 8.714, 9.843], [5.141, 8.593, 10.995], [6.207, 8.196, 8.349], [9.42, 2.346, 2.359], [9.052, 1.344, 7.138], [6.523, 10.891, 2.493], [11.078, 8.055, 0.644], [6.586, 1.451, 8.589], [8.956, 0.006, 9.512], [5.716, 6.909, 5.197], [7.741, 9.986, 7.017], [7.995, 6.728, 6.885], [3.448, 6.177, 0.142], [10.801, 0.735, 0.522], [1.812, 2.389, 1.748], [8.376, 3.912, 8.476], [7.593, 1.088, 4.502], [4.487, 11.566, 9.453], [1.622, 5.33, 5.87], [5.172, 6.202, 9.823], [10.647, 2.283, 9.466], [9.282, 3.923, 5.338], [1.534, 10.749, 0.957], [6.819, 10.703, 11.443], [10.103, 9.058, 8.405], [0.494, 6.997, 9.625], [0.257, 2.677, 5.899], [11.584, 3.858, 3.432], [10.999, 10.025, 10.82], [11.088, 4.187, 0.688], [3.73, 3.282, 3.942], [5.996, 8.057, 2.033], [3.302, 6.449, 7.983], [10.91, 5.656, 7.233], [3.283, 0.108, 4.101], [8.3, 2.532, 11.088], [9.499, 10.507, 2.214], [7.181, 5.852, 11.387], [10.843, 6.305, 4.382], [3.174, 9.166, 4.469], [3.092, 2.268, 9.057], [4.109, 11.344, 1.473], [9.382, 6.562, 10.01], [9.002, 5.561, 2.396], [6.354, 4.099, 4.826], [0.095, 0.962, 3.246]]}}, "run_times": ["melt and quench on the learned potential PET-MAD-S 1.6 (with VASP's single points, to correct its pressure), 6 runs (101 atoms): 5,491 to 16,414 s each on 4 vCPUs (AMD EPYC, Intel Xeon).", "r²SCAN+rVV10 relaxation in VASP, 6 runs (101 atoms): 766 to 2,063 s each on 16 vCPUs (AMD EPYC, Intel Xeon).", "r²SCAN response to a field in VASP, 4 runs (101 atoms): 2,119 to 4,916 s each on 16 vCPUs (AMD EPYC, Intel Xeon).", "r²SCAN response to a field in VASP (again, by damped steps, as the Born charges had missed their sum rule), 2 runs (101 atoms): 3,139 to 5,193 s each on 16 vCPUs (AMD EPYC).", "r²SCAN+rVV10 force constants in VASP, 4 runs (101 atoms): 1,765 to 1,999 s each on 16 vCPUs (AMD EPYC, Intel Xeon).", "r²SCAN+rVV10 elastic constants in VASP, 6 runs (101 atoms): 2,030 to 3,718 s each on 16 vCPUs (AMD EPYC, Intel Xeon).", "HSE06 levels in VASP, 4 runs (101 atoms): 314 to 878 s each on 16 vCPUs (AMD EPYC).", "r²SCAN optical spectrum in VASP, 4 runs (101 atoms): 855 to 2,179 s each on 16 vCPUs (AMD EPYC, Intel Xeon)."]}